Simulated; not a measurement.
{"formula": "BaCaAs2O7", "space_group": "P-1", "property": "large polarons", "method": {"name": "r²SCAN, by Fröhlich's model and Feynman's solution of it, from the band masses, the Born charges and the vibrations at Γ", "program": "dft", "known_error": "In our tests on six simple semiconductors and halides, the electrons' coupling lay within 20% of the value that follows from measurements in five (listed by Devreese, arXiv:cond-mat/0004497) and was half of it in CuCl (whose measured phonon we took from memory), and holes, edges of d or f bands and compounds of Pb, Bi or Po weren't tested."}, "notes": ["Spin–orbit coupling is left out. Where an edge is made of the levels of As, other than s levels, it can change that carrier's mass severalfold, and the other values change with the mass.", "Masses are in electron masses, at the polar phonons' energy from each band edge, and α is the Fröhlich coupling. The model leaves out short-range forces, which can trap a carrier whatever its α.", "Here k is in the reciprocal vectors of the cell that is given.", "The remaining notes are on the crystal's structure and ground state.", "The gap in r²SCAN is typically 20 to 30% too narrow, by our tests."], "caution": "Some of these results are doubtful; see the notes after them.", "values": {"electron_frohlich_coupling": 3.13, "electron_polaron_binding_meV": 140, "electron_polaron_mass_m_e": 0.97, "hole_frohlich_coupling": 13.3, "hole_polaron_binding_meV": null, "hole_polaron_mass_m_e": null, "mean_longitudinal_polar_phonon_meV": 43}, "structure": {"cell": {"a": 5.942, "b": 7.29, "c": 7.833, "alpha": 101.17, "beta": 90.28, "gamma": 95.83}, "sites": [["Ba", "2i", 0.22, 0.2685, 0.4336], ["Ca", "2i", 0.195, 0.1611, 0.8966], ["As", "2i", 0.2844, 0.6661, 0.8946], ["As", "2i", 0.3, 0.7704, 0.3112], ["O", "2i", 0.0824, 0.9013, 0.321], ["O", "2i", 0.0892, 0.8181, 0.8868], ["O", "2i", 0.2212, 0.4514, 0.7776], ["O", "2i", 0.2705, 0.6132, 0.1075], ["O", "2i", 0.2817, 0.6375, 0.462], ["O", "2i", 0.4499, 0.1015, 0.681], ["O", "2i", 0.4549, 0.233, 0.1254]], "relaxed_in": "r²SCAN", "starting_structure": "a guess, made by putting other elements into another crystal's structure, and relaxing or resizing it with learned potentials"}, "ground_state": {"method": "r²SCAN", "program": "dft", "energy_above_hull_meV_per_atom": 0, "magnetic_order": "none"}, "notes_on_the_results": {"notes": ["ε∞ is 2.99 and ε₀ is 9.83, and 1/ε∞ − 1/ε₀, as a mean over directions, is 0.231. The longitudinal polar modes that screen most lie between 17 and 113 meV. One mean stands for them only roughly.", "Electrons, at Γ: the conductivity mass is 0.50, and α uses ⟨√m⟩² = 0.50. Summed over the polar modes, α is 3.13, and with a mean phonon of 43 meV the length √(ħ/2mω) is 13.3 Å. The polaron is bound by 140 meV, and its mass is 0.97.", "Holes, at the zone-boundary point k = (0, 0.5, −0.5): the conductivity mass is 7.0, and α uses ⟨√m⟩² = 9.4. Summed over the polar modes, α is 13.33, and with a mean phonon of 43 meV the length √(ħ/2mω) is 3.0 Å. The polaron is bound by 944 meV, and its mass is 16000. With the band's anisotropy, the coupling is taken to add to the polaron's mass as α = 18.94 would in a round band. By direction and band, the masses run from about 3.0 to 55 or more, so one mass stands for them only roughly. The polaron's binding and mass count as no value, since so strongly coupled a carrier may well trap itself and hop, which a large polaron's model doesn't describe."]}, "run_times": {"this_property": ["r²SCAN DFPT Γ-point phonons, permittivity and Born charges with their ground state (22 atoms, 36 k-points, further k-points of its own for the field's response): 88 s on 16 vCPUs (Intel Xeon).", "r²SCAN single point with band energies, 2 runs (22 atoms, 36 k-points, bands at 189 k-points): 29 to 32 s each on 16 vCPUs (Intel Xeon).", "Together these used 40 vCPU-minutes."]}}